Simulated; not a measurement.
{"formula": "RbAuI2Br2", "space_group": "P2_1/c", "property": "effective masses", "method": {"name": "r²SCAN+rVV10 without spin–orbit coupling or phonons, as the bare bands' conductivity masses, averaged over each edge's carriers at 300 K", "program": "The DFT code and BoltzTraP2 26.3.1", "known_error": "We have no test on the edges of a gap that may lie between d levels, whose masses depend strongly on the functional."}, "notes": ["A carrier's mass is the harmonic mean over directions.", "The distance to the next band is the least at one k-point, among the states within 0.1 eV of the edge.", "Spin–orbit coupling on its heavy atoms can change the masses markedly.", "Coordinates of k are in the reciprocal axes of the conventional cell.", "The remaining notes are on the crystal's structure and ground state.", "In our tests on compounds of Rh, Ir, Pd, Pt or Au with oxygen or a halogen, the gap in r²SCAN+rVV10 was typically 30 to 50% narrower than HSE06's, which may itself be too wide.", "With spin–orbit coupling a gap in r²SCAN+rVV10 is usually too narrow, so it needn't be nearer the real one than the gap without."], "caution": "Some of these results are doubtful; see the notes after them.", "values": {"electron_mass_mₑ": 2.6, "electron_masses_by_direction_mₑ": {"at 13° from the normal to the ab plane": 1.5, "at 13° from a": 3.1, "along b": 5.5}, "electron_density_of_states_mass_mₑ": 2.9, "effective_density_of_conduction_states_at_300_K_per_cm3": 1.2e+20, "conduction_bottom_at": "Γ", "distance_to_the_next_conduction_band_eV": 0.0, "hole_mass_mₑ": 0.99, "hole_masses_by_direction_mₑ": {"along b": 0.43, "at 3° from c": 1.5, "at 3° from the normal to the bc plane": 20}, "hole_density_of_states_mass_mₑ": 6.4, "effective_density_of_valence_states_at_300_K_per_cm3": 4.1e+20, "valence_top_at": "near k = (0.1, 0.37, 0.33)", "distance_to_the_next_valence_band_eV": 0.0}, "structure": {"cell": {"a": 7.464, "b": 6.369, "c": 10.419, "beta": 120.15}, "sites": [["Rb", "2a", 0, 0, 0], ["Au", "2d", 0.5, 0, 0.5], ["I", "4e", 0.4521, 0.1776, 0.8228], ["Br", "4e", 0.1208, 0.5328, 0.8769]], "relaxed_in": "r²SCAN+rVV10", "starting_structure": "a calculated one, made by putting other elements into a structure from the Materials Project or the Crystallography Open Database and relaxing it with the learned potential PET-OMat"}, "ground_state": {"method": "r²SCAN+rVV10", "program": "dft", "energy_above_hull_meV_per_atom": 0, "magnetic_order": "none"}, "notes_on_the_results": {"notes": ["A check of the slopes at some points suggests that the interpolation makes the holes about 9% too light."]}, "run_times": {"this_property": ["r²SCAN+rVV10 single point with band energies, 6 runs (12 atoms, 24 k-points): from 12 s (bands at 262 k-points) to 47 s (bands at 320 k-points) on 16 vCPUs, summing to 2.2 min.", "r²SCAN+rVV10 single point with band energies (12 atoms, 24 k-points, bands at 1 k-point): 16 s on 4 vCPUs (Intel Xeon).", "BoltzTraP2, band interpolation and Boltzmann transport (12 atoms, 6 bands, 792 irreducible k-points): 19 s on 4 vCPUs (Intel Xeon).", "Together these used 38 vCPU-minutes."]}}